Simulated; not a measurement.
{"formula": "C18H2BrClF10", "space_group": "P-1", "property": "electric field gradients and quadrupole couplings", "method": {"name": "r²SCAN+rVV10", "program": "dft", "known_error": "In our tests on 74 crystals, 83 quadrupole couplings of various elements lay typically 10% from the measured ones, and within 25% four times in five, though small ones can be far off."}, "notes": ["The gradients are for atoms at rest. Vzz is the tensor's principal value of largest size. A coupling is the size of eQVzz/h, for the isotope's tabulated quadrupole moment Q (Stone, IAEA, INDC(NDS)-0833, 2021). A site's number counts its element's sites in the structure's order.", "Our tests had no ²H. Where water or a CH₃, NH₃ or NH₄ group turns, a measured coupling is an average, and can be far smaller.", "The remaining notes are on the crystal's structure and ground state.", "In a crystal of molecules, the gap in r²SCAN+rVV10 was typically 35 to 45% narrower than by G₀W₀ in our tests."], "caution": "Some of these results are doubtful; see the notes after them.", "values": {"sites": {"C1": {"Vzz_1e21_V_per_m2": 2.48, "asymmetry": 0.15}, "C2": {"Vzz_1e21_V_per_m2": -2.98, "asymmetry": 0.77}, "C3": {"Vzz_1e21_V_per_m2": 1.5, "asymmetry": 0.95}, "C4": {"Vzz_1e21_V_per_m2": -3.26, "asymmetry": 0.61}, "C5": {"Vzz_1e21_V_per_m2": 1.55, "asymmetry": 0.89}, "C6": {"Vzz_1e21_V_per_m2": 3.83, "asymmetry": 0.69}, "C7": {"Vzz_1e21_V_per_m2": 3.8, "asymmetry": 0.71}, "C8": {"Vzz_1e21_V_per_m2": 0.78, "asymmetry": 0.47}, "C9": {"Vzz_1e21_V_per_m2": 2.53, "asymmetry": 0.18}, "C10": {"Vzz_1e21_V_per_m2": 0.69, "asymmetry": 0.72}, "C11": {"Vzz_1e21_V_per_m2": 4.11, "asymmetry": 0.41}, "C12": {"Vzz_1e21_V_per_m2": 4.2, "asymmetry": 0.39}, "C13": {"Vzz_1e21_V_per_m2": 4.01, "asymmetry": 0.63}, "C14": {"Vzz_1e21_V_per_m2": 4.07, "asymmetry": 0.62}, "C15": {"Vzz_1e21_V_per_m2": 4.14, "asymmetry": 0.54}, "C16": {"Vzz_1e21_V_per_m2": 4.32, "asymmetry": 0.36}, "C17": {"Vzz_1e21_V_per_m2": 4.13, "asymmetry": 0.39}, "C18": {"Vzz_1e21_V_per_m2": 4.14, "asymmetry": 0.53}, "H1": {"Vzz_1e21_V_per_m2": 2.86, "asymmetry": 0.08, "isotope": "2H", "quadrupole_coupling_size_MHz": 0.197, "highest_NQR_line_MHz": 0.152}, "H2": {"Vzz_1e21_V_per_m2": 2.84, "asymmetry": 0.08, "isotope": "2H", "quadrupole_coupling_size_MHz": 0.196, "highest_NQR_line_MHz": 0.151}, "Br": {"Vzz_1e21_V_per_m2": 76.4, "asymmetry": 0.09, "isotope": "79Br", "quadrupole_coupling_size_MHz": 570, "highest_NQR_line_MHz": 286}, "Cl": {"Vzz_1e21_V_per_m2": 36.6, "asymmetry": 0.12, "Vzz_axis": "towards a neighbouring C", "isotope": "35Cl", "quadrupole_coupling_size_MHz": 72.2, "highest_NQR_line_MHz": 36.2}, "F1": {"Vzz_1e21_V_per_m2": 28.7, "asymmetry": 0.16}, "F2": {"Vzz_1e21_V_per_m2": 28.8, "asymmetry": 0.15}, "F3": {"Vzz_1e21_V_per_m2": 29.3, "asymmetry": 0.12}, "F4": {"Vzz_1e21_V_per_m2": 29.1, "asymmetry": 0.11}, "F5": {"Vzz_1e21_V_per_m2": 29.2, "asymmetry": 0.13}, "F6": {"Vzz_1e21_V_per_m2": 28.9, "asymmetry": 0.14}, "F7": {"Vzz_1e21_V_per_m2": 29.1, "asymmetry": 0.12}, "F8": {"Vzz_1e21_V_per_m2": 28.6, "asymmetry": 0.16}, "F9": {"Vzz_1e21_V_per_m2": 29.0, "asymmetry": 0.14}, "F10": {"Vzz_1e21_V_per_m2": 28.6, "asymmetry": 0.17}}}, "structure": {"cell": {"a": 7.217, "b": 9.154, "c": 12.706, "alpha": 102.23, "beta": 91.82, "gamma": 97.23}, "sites": [["C", "2i", 0.0142, 0.2264, 0.4521], ["C", "2i", 0.0167, 0.8724, 0.7396], ["C", "2i", 0.0766, 0.2293, 0.3499], ["C", "2i", 0.1403, 0.874, 0.5367], ["C", "2i", 0.1716, 0.9745, 0.7277], ["C", "2i", 0.1929, 0.205, 0.8779], ["C", "2i", 0.224, 0.4498, 0.2798], ["C", "2i", 0.2391, 0.3387, 0.3383], ["C", "2i", 0.2342, 0.974, 0.625], ["C", "2i", 0.2707, 0.0815, 0.8224], ["C", "2i", 0.2865, 0.3049, 0.9667], ["C", "2i", 0.3771, 0.5508, 0.2671], ["C", "2i", 0.4141, 0.336, 0.3866], ["C", "2i", 0.4467, 0.0611, 0.8597], ["C", "2i", 0.4618, 0.2808, 1.0018], ["C", "2i", 0.4315, 0.5629, 0.6241], ["C", "2i", 0.4574, 0.8415, 0.0513], ["C", "2i", 0.4504, 0.4551, 0.684], ["H", "2i", 0.0842, 0.3049, 0.5221], ["H", "2i", 0.3551, 0.0517, 0.615], ["Br", "2i", 0.2245, 0.8704, 0.397], ["Cl", "2i", 0.0613, 0.1251, 0.1332], ["F", "2i", 0.025, 0.2304, 0.8455], ["F", "2i", 0.0588, 0.4625, 0.2356], ["F", "2i", 0.2101, 0.4225, 0.0184], ["F", "2i", 0.2653, 0.5679, 0.5769], ["F", "2i", 0.289, 0.8628, 0.017], ["F", "2i", 0.3027, 0.3576, 0.6946], ["F", "2i", 0.3611, 0.6525, 0.2078], ["F", "2i", 0.4374, 0.2344, 0.4456], ["F", "2i", 0.4462, 0.6239, 0.9135], ["F", "2i", 0.4739, 0.0573, 0.1899]], "relaxed_in": "r²SCAN+rVV10", "starting_structure": "a measured one from the Crystallography Open Database"}, "ground_state": {"method": "r²SCAN+rVV10", "program": "dft", "energy_above_hull_meV_per_atom": 308, "magnetic_order": "none"}, "notes_on_the_results": {"notes": ["By Löwdin's projections, Cl's p orbital along the axis of Vzz holds 1.26 electrons, and the two across it 1.93 each on average. These counts move charge from anions to cations, so they compare only between sites with like neighbours, and to about 0.03 electron. In our tests such counts followed large changes of a gradient, but not always those of about 10%.", "Where the asymmetry is near 1, Vzz's sign and axis say little.", "The remaining notes are on the crystal's structure and ground state.", "Its volume ends 7% smaller than in the measured structure from which it began. The calculation leaves out thermal and zero-point expansion."]}, "run_times": {"this_property": ["r²SCAN+rVV10 single point with electric field gradients (64 atoms, 60 k-points): 57 s on 16 vCPUs (Intel Xeon).", "r²SCAN+rVV10 single point (64 atoms, 60 k-points): 81 s on 16 vCPUs (Intel Xeon).", "Together these used 37 vCPU-minutes."]}}